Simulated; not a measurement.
{"formula": "C19H19FeN", "space_group": "P2_1", "property": "electric field gradients and quadrupole couplings", "method": {"name": "r²SCAN+rVV10", "program": "dft", "known_error": "In our tests on 74 crystals, 83 quadrupole couplings of various elements lay typically 10% from the measured ones, and within 25% four times in five, though small ones can be far off."}, "notes": ["The gradients are for atoms at rest. Vzz is the tensor's principal value of largest size. A coupling is the size of eQVzz/h, for the isotope's tabulated quadrupole moment Q (Stone, IAEA, INDC(NDS)-0833, 2021). A site's number counts its element's sites in the structure's order.", "Our tests had no ²H, and no ¹⁴N in a molecule. Where water or a CH₃, NH₃ or NH₄ group turns, a measured coupling is an average, and can be far smaller.", "The remaining notes are on the crystal's structure and ground state.", "In a crystal of molecules, the gap in r²SCAN+rVV10 was typically 35 to 45% narrower than by G₀W₀ in our tests."], "structure": {"cell": {"a": 5.751, "b": 7.304, "c": 17.127, "beta": 92.87}, "sites": [["N", "2a", 0.0747, 0.0025, 0.2038], ["H", "2a", -0.0086, 0.4395, 0.543], ["H", "2a", 0.0054, 0.8094, 0.8842], ["H", "2a", 0.0915, 0.2778, 0.853], ["H", "2a", 0.129, 0.254, 0.9839], ["H", "2a", 0.1498, 0.2645, 0.3396], ["H", "2a", 0.1081, 1.0116, 0.5849], ["H", "2a", 0.1726, 0.6618, 0.2541], ["H", "2a", 0.2483, 0.5718, 0.1627], ["H", "2a", 0.2463, 0.6792, 0.4619], ["H", "2a", 0.2836, 0.4788, 0.8027], ["H", "2a", 0.2715, 0.2985, 0.6588], ["H", "2a", 0.3046, 0.9513, 0.3493], ["H", "2a", 0.3215, 0.1861, 0.4723], ["H", "2a", 0.38, 0.97, 0.8668], ["H", "2a", 0.4174, 0.7502, 0.2072], ["H", "2a", 0.387, 0.5808, 0.0162], ["H", "2a", 0.4726, 0.0298, 0.1153], ["H", "2a", 0.4378, 0.2446, 0.2377], ["H", "2a", 0.4561, 0.5022, 0.352], ["Fe", "2a", 0.3052, 0.6703, 0.6255], ["C", "2a", 0.0311, 0.7973, 0.6733], ["C", "2a", 0.034, 0.8252, 0.0091], ["C", "2a", 0.0836, 0.8379, 0.1555], ["C", "2a", 0.1104, 0.8565, 0.9345], ["C", "2a", 0.129, 0.5541, 0.7802], ["C", "2a", 0.1655, 0.8832, 0.0751], ["C", "2a", 0.1675, 0.9269, 0.6335], ["C", "2a", 0.1739, 0.4699, 0.5538], ["C", "2a", 0.18, 0.7107, 0.7319], ["C", "2a", 0.2408, 0.6967, 0.1975], ["C", "2a", 0.308, 0.5964, 0.5109], ["C", "2a", 0.3204, 0.9461, 0.925], ["C", "2a", 0.3228, 0.3943, 0.6147], ["C", "2a", 0.3729, 0.9774, 0.0648], ["C", "2a", 0.3997, 0.9219, 0.6671], ["C", "2a", 0.4095, 0.7878, 0.7275], ["C", "2a", 0.4512, 0.0077, 0.9904], ["C", "2a", 0.4518, 0.9742, 0.3901], ["C", "2a", 0.4611, 0.0991, 0.4544]], "relaxed_in": "r²SCAN+rVV10", "starting_structure": "a measured one from the Crystallography Open Database"}, "values": {"sites": {"N": {"Vzz_1e21_V_per_m2": -8.45, "asymmetry": 0.21, "Vzz_axis": "at 49° to its shortest bond (to C)", "isotope": "14N", "quadrupole_coupling_size_MHz": 4.18, "highest_NQR_line_MHz": 3.35}, "H1": {"Vzz_1e21_V_per_m2": 2.96, "asymmetry": 0.07, "isotope": "2H", "quadrupole_coupling_size_MHz": 0.205, "highest_NQR_line_MHz": 0.157}, "H2": {"Vzz_1e21_V_per_m2": 2.87, "asymmetry": 0.05, "isotope": "2H", "quadrupole_coupling_size_MHz": 0.199, "highest_NQR_line_MHz": 0.152}, "H3": {"Vzz_1e21_V_per_m2": 2.52, "asymmetry": 0.05, "isotope": "2H", "quadrupole_coupling_size_MHz": 0.174, "highest_NQR_line_MHz": 0.133}, "H4": {"Vzz_1e21_V_per_m2": 2.83, "asymmetry": 0.07, "isotope": "2H", "quadrupole_coupling_size_MHz": 0.196, "highest_NQR_line_MHz": 0.15}, "H5": {"Vzz_1e21_V_per_m2": 2.95, "asymmetry": 0.05, "isotope": "2H", "quadrupole_coupling_size_MHz": 0.204, "highest_NQR_line_MHz": 0.155}, "H6": {"Vzz_1e21_V_per_m2": 3.01, "asymmetry": 0.05, "isotope": "2H", "quadrupole_coupling_size_MHz": 0.208, "highest_NQR_line_MHz": 0.159}, "H7": {"Vzz_1e21_V_per_m2": 2.8, "asymmetry": 0.03, "isotope": "2H", "quadrupole_coupling_size_MHz": 0.193, "highest_NQR_line_MHz": 0.146}, "H8": {"Vzz_1e21_V_per_m2": 2.81, "asymmetry": 0.02, "isotope": "2H", "quadrupole_coupling_size_MHz": 0.194, "highest_NQR_line_MHz": 0.147}, "H9": {"Vzz_1e21_V_per_m2": 3.0, "asymmetry": 0.05, "isotope": "2H", "quadrupole_coupling_size_MHz": 0.207, "highest_NQR_line_MHz": 0.158}, "H10": {"Vzz_1e21_V_per_m2": 2.6, "asymmetry": 0.07, "isotope": "2H", "quadrupole_coupling_size_MHz": 0.18, "highest_NQR_line_MHz": 0.138}, "H11": {"Vzz_1e21_V_per_m2": 2.96, "asymmetry": 0.06, "isotope": "2H", "quadrupole_coupling_size_MHz": 0.204, "highest_NQR_line_MHz": 0.156}, "H12": {"Vzz_1e21_V_per_m2": 2.88, "asymmetry": 0.06, "isotope": "2H", "quadrupole_coupling_size_MHz": 0.199, "highest_NQR_line_MHz": 0.153}, "H13": {"Vzz_1e21_V_per_m2": 2.95, "asymmetry": 0.05, "isotope": "2H", "quadrupole_coupling_size_MHz": 0.204, "highest_NQR_line_MHz": 0.155}, "H14": {"Vzz_1e21_V_per_m2": 2.9, "asymmetry": 0.06, "isotope": "2H", "quadrupole_coupling_size_MHz": 0.2, "highest_NQR_line_MHz": 0.153}, "H15": {"Vzz_1e21_V_per_m2": 2.82, "asymmetry": 0.03, "isotope": "2H", "quadrupole_coupling_size_MHz": 0.195, "highest_NQR_line_MHz": 0.147}, "H16": {"Vzz_1e21_V_per_m2": 2.84, "asymmetry": 0.06, "isotope": "2H", "quadrupole_coupling_size_MHz": 0.197, "highest_NQR_line_MHz": 0.15}, "H17": {"Vzz_1e21_V_per_m2": 2.96, "asymmetry": 0.05, "isotope": "2H", "quadrupole_coupling_size_MHz": 0.204, "highest_NQR_line_MHz": 0.156}, "H18": {"Vzz_1e21_V_per_m2": 2.83, "asymmetry": 0.07, "isotope": "2H", "quadrupole_coupling_size_MHz": 0.196, "highest_NQR_line_MHz": 0.15}, "H19": {"Vzz_1e21_V_per_m2": 2.99, "asymmetry": 0.06, "isotope": "2H", "quadrupole_coupling_size_MHz": 0.206, "highest_NQR_line_MHz": 0.158}, "Fe": {"Vzz_1e21_V_per_m2": 11.1, "asymmetry": 0.1}, "C1": {"Vzz_1e21_V_per_m2": 1.89, "asymmetry": 0.4}, "C2": {"Vzz_1e21_V_per_m2": 3.02, "asymmetry": 0.08}, "C3": {"Vzz_1e21_V_per_m2": 1.93, "asymmetry": 0.4}, "C4": {"Vzz_1e21_V_per_m2": 3.07, "asymmetry": 0.13}, "C5": {"Vzz_1e21_V_per_m2": 3.23, "asymmetry": 0.12}, "C6": {"Vzz_1e21_V_per_m2": 2.77, "asymmetry": 0.43}, "C7": {"Vzz_1e21_V_per_m2": 1.94, "asymmetry": 0.21}, "C8": {"Vzz_1e21_V_per_m2": 1.78, "asymmetry": 0.28}, "C9": {"Vzz_1e21_V_per_m2": 1.65, "asymmetry": 0.16}, "C10": {"Vzz_1e21_V_per_m2": 0.62, "asymmetry": 0.27}, "C11": {"Vzz_1e21_V_per_m2": 1.79, "asymmetry": 0.23}, "C12": {"Vzz_1e21_V_per_m2": 2.85, "asymmetry": 0.18}, "C13": {"Vzz_1e21_V_per_m2": 1.92, "asymmetry": 0.27}, "C14": {"Vzz_1e21_V_per_m2": 2.74, "asymmetry": 0.17}, "C15": {"Vzz_1e21_V_per_m2": 1.93, "asymmetry": 0.24}, "C16": {"Vzz_1e21_V_per_m2": 1.91, "asymmetry": 0.45}, "C17": {"Vzz_1e21_V_per_m2": 3.15, "asymmetry": 0.03}, "C18": {"Vzz_1e21_V_per_m2": 1.93, "asymmetry": 0.34}, "C19": {"Vzz_1e21_V_per_m2": 1.95, "asymmetry": 0.33}}}, "ground_state": {"method": "r²SCAN+rVV10", "program": "dft", "energy_above_hull_meV_per_atom": 175, "magnetic_order": "none"}, "notes_on_the_results": {"notes": ["By Löwdin's projections, N's p orbital along the axis of Vzz holds 1.58 electrons, and the two across it 1.15 each on average. These counts move charge from anions to cations, so they compare only between sites with like neighbours, and to about 0.03 electron. In our tests such counts followed large changes of a gradient, but not always those of about 10%.", "The remaining notes are on the crystal's structure and ground state.", "Its volume ends 7% smaller than in the measured structure from which it began. The calculation leaves out thermal and zero-point expansion."]}, "run_times": {"this_property": ["r²SCAN+rVV10 single point with electric field gradients (80 atoms, 60 k-points): 55 s on 16 vCPUs (Intel Xeon).", "r²SCAN+rVV10 single point (80 atoms, 60 k-points): 3.5 min on 16 vCPUs (Intel Xeon).", "Together these used 70 vCPU-minutes."]}}